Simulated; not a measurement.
{"formula": "Na6Si2Se7", "space_group": "C2/c", "property": "electric field gradients and quadrupole couplings", "method": {"name": "r²SCAN+rVV10", "program": "dft", "known_error": "In our tests on 74 crystals, 83 quadrupole couplings of various elements lay typically 10% from the measured ones, and within 25% four times in five, though small ones can be far off."}, "notes": ["The gradients are for atoms at rest. Vzz is the tensor's principal value of largest size. A coupling is the size of eQVzz/h, for the isotope's tabulated quadrupole moment Q (Stone, IAEA, INDC(NDS)-0833, 2021). A site's number counts its element's sites in the structure's order.", "The remaining notes are on the crystal's structure and ground state.", "The gap in r²SCAN+rVV10 is typically 20 to 30% too narrow, by our tests."], "caution": "Some of these results are doubtful; see the notes after them.", "values": {"sites": {"Na1": {"Vzz_1e21_V_per_m2": -1.22, "asymmetry": 0.97, "Vzz_axis": "towards a neighbouring Se", "isotope": "23Na", "quadrupole_coupling_size_MHz": 3.07, "highest_NQR_line_MHz": 1.76}, "Na2": {"Vzz_1e21_V_per_m2": 1.41, "asymmetry": 0.16, "Vzz_axis": "at 76° to its shortest bond (to Se)", "isotope": "23Na", "quadrupole_coupling_size_MHz": 3.55, "highest_NQR_line_MHz": 1.78}, "Na3": {"Vzz_1e21_V_per_m2": 0.64, "asymmetry": 0.71, "Vzz_axis": "at 83° to its shortest bond (to Se)", "isotope": "23Na", "quadrupole_coupling_size_MHz": 1.61, "highest_NQR_line_MHz": 0.869}, "Na4": {"Vzz_1e21_V_per_m2": -0.9, "asymmetry": 0.98, "isotope": "23Na", "quadrupole_coupling_size_MHz": 2.26, "highest_NQR_line_MHz": 1.3}, "Si": {"Vzz_1e21_V_per_m2": 1.75, "asymmetry": 0.31}, "Se1": {"Vzz_1e21_V_per_m2": -27.8, "asymmetry": 0.73}, "Se2": {"Vzz_1e21_V_per_m2": 29.4, "asymmetry": 0.07}, "Se3": {"Vzz_1e21_V_per_m2": 27.8, "asymmetry": 0.17}, "Se4": {"Vzz_1e21_V_per_m2": 28.3, "asymmetry": 0.21}}}, "structure": {"cell": {"a": 9.308, "b": 10.751, "c": 15.602, "beta": 104.85}, "sites": [["Na", "4a", 0, 0, 0], ["Na", "4e", 0, 0.0817, 0.25], ["Na", "8f", 0.1218, 0.3548, 0.5755], ["Na", "8f", 0.2271, 0.22, 0.86], ["Si", "8f", 0.1565, 0.42, 0.3613], ["Se", "4e", 0, 0.5375, 0.25], ["Se", "8f", 0.0519, 0.2444, 0.3953], ["Se", "8f", 0.1313, 0.1234, 0.6785], ["Se", "8f", 0.1945, 0.4348, 0.9709]], "relaxed_in": "r²SCAN+rVV10", "starting_structure": "a measured one from the Crystallography Open Database"}, "ground_state": {"method": "r²SCAN+rVV10", "program": "dft", "energy_above_hull_meV_per_atom": 1, "magnetic_order": "none"}, "notes_on_the_results": {"notes": ["Where the asymmetry is near 1, Vzz's sign and axis say little."]}, "run_times": {"this_property": ["r²SCAN+rVV10 single point with electric field gradients (30 atoms, 60 k-points): 25 s on 16 vCPUs (AMD EPYC)."]}}